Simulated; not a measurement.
{"formula": "GaZr4N2S", "space_group": "P-6m2", "property": "relaxed structure and formation energy", "method": {"name": "r²SCAN", "program": "dft", "known_error": "On compounds other than oxides and halides in our tests, it missed measured formation enthalpies by 0.06 eV per atom and volumes by 1.6% on average. Its competing phases and elements may have used any of our builds. Put on one zero, their energies agreed within 0.13 meV per atom in nine of ten, but about one magnetic run in fifty ended in another state."}, "notes": ["A learned potential took the relaxation's first steps, and DFT finished it. No distortion of lower symmetry was looked for, except any that an order of spins or orbitals brings, so the crystal may be unstable against one.", "The hull is built from a list of measured and predicted phases of these elements, in the same method. Most of those were relaxed by a learned potential and then loosely by DFT, which in a few left the potential's cell as it was.", "In our tests the cohesive energies of 22 transition metals missed by 0.4 eV per atom on average, and a compound carries its elements' errors in proportion.", "The states at the Fermi level are averaged over about 0.1 eV.", "A label such as Zr1 counts that element's sites, in the structure's order.", "Our list of phases has no other structure of this formula, so none was compared."], "values": {"formation_energy_eV_per_atom": -1.54, "energy_above_hull_meV_per_atom": 82, "cohesive_energy_eV_per_atom": 6.31, "band_gap_eV": 0.0, "states_at_fermi_level_per_eV_per_atom": 0.35, "unenhanced_sommerfeld_coefficient_mJ_per_K2_per_mol_of_atoms": 0.82, "density_g_per_cm3": 6.61, "volume_Å3_per_atom": 15.54, "magnetic_order": "none", "dimensions_of_bonding": 3, "is_polar": false, "nearest_neighbours_Å": {"Zr–N": 2.26, "Zr–S": 2.65, "Ga–Zr": 2.92}, "neighbours": {"Ga": "6 Zr at 2.92 Å and 6 Ga at 3.33 Å [anticuboctahedron]", "Zr1": "3 N at 2.30 Å, 3 S at 2.65 Å and 10 Zr (3 at 3.12, 6 at 3.33 and 1 at 3.64 Å) [ZrN₃S₃ octahedron, angles 78 to 94°]", "Zr2": "3 N at 2.26 Å, 3 Ga at 2.92 Å and 9 Zr (3 at 3.12 and 6 at 3.33 Å)", "N": "6 Zr (3 at 2.26 and 3 at 2.30 Å)", "S": "6 Zr at 2.65 Å"}, "lowest_mixture_of_other_formulas": [{"formula": "ZrN", "space_group": "P6_3/mmc", "share_of_atoms": 0.5, "formation_energy_eV_per_atom": -1.953, "structure_is_from": "our own calculations"}, {"formula": "ZrGa", "space_group": "I4_1/amd", "share_of_atoms": 0.25, "formation_energy_eV_per_atom": -0.724, "structure_is_from": "the Materials Project"}, {"formula": "ZrS", "space_group": "P-6m2", "share_of_atoms": 0.25, "formation_energy_eV_per_atom": -1.859, "structure_is_by_analogy": true}], "energy_above_that_mixture_meV_per_atom": 82}, "structure": {"cell": {"a": 3.329, "c": 12.955}, "sites": [["Ga", "1a", 0, 0, 0], ["Zr", "2g", 0, 0, 0.3595], ["Zr", "2h", "1/3", "2/3", 0.17], ["N", "2i", "2/3", "1/3", 0.2622], ["S", "1d", "1/3", "2/3", 0.5]], "relaxed_in": "r²SCAN", "before_relaxation": {"source": "a calculated one from the Open Quantum Materials Database", "space_group": "P-6m2", "cell": {"a": 3.332, "c": 13.028}, "sites": [["Ga", "1a", 0, 0, 0], ["Zr", "2g", 0, 0, 0.3596], ["Zr", "2h", "1/3", "2/3", 0.1694], ["N", "2i", "2/3", "1/3", 0.2614], ["S", "1d", "1/3", "2/3", 0.5]]}}, "notes_on_the_results": {"notes": ["Through its 3 N and 3 S, Zr1 shares a face with 1 Zr, edges with 9 Zr, and corners with 9 Zr (Zr–N/S–Zr 137 to 179°). Through its 3 N, Zr2 shares edges with 3 Zr, and corners with 9 Zr (Zr–N–Zr 95 to 179°). That count leaves out Ga.", "The formation energy is relative to α-Ga, ω-Zr (lower in r²SCAN than its usual form), N₂ molecules and orthorhombic S₈.", "The ZrN in the mixture lies 16 meV per atom below a measured form, which is in space group Fm-3m (COD 1538058).", "No lower state came from starting with parallel spins. The first, coarse run had moments, which died in the relaxation."]}, "run_times": {"relaxation_and_ground_state": ["The learned potential PET-MAD, first guess at the structure, which DFT may not use (8 atoms): 11 s on 4 vCPUs (AMD EPYC).", "r²SCAN single point, 5 runs (8 atoms): from 11 s (363 k-points, light settings) to 20 s (900 k-points) on 4 vCPUs (AMD EPYC), summing to 78 s.", "r²SCAN relaxation, 2 runs (8 atoms): 11 s (900 k-points, 4 steps) and 12 s (363 k-points, spin-polarised, 6 steps) on 16 vCPUs (AMD EPYC).", "r²SCAN single point with band energies (8 atoms, 432 k-points, bands at 150 k-points): 20 s on 4 vCPUs (AMD EPYC).", "Together these used 13 vCPU-minutes."]}}